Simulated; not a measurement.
{"formula": "Sr2CaIr", "space_group": "Pnma", "property": "optical response and colour of a metal", "method": {"name": "r²SCAN", "program": "dft", "known_error": "In our tests on 21 metals, its reflectance near 633 nm missed the measured one by 4 percentage points in the median, but by 19 to 28 in copper, TiN and AuAl₂, and in an earlier test by 38 in VN."}, "notes": ["The spectrum is that of independent particles, without local fields or spin–orbit coupling. The free electrons' damping isn't calculated, but taken as 0.1 eV. The transitions between bands are smeared by 0.1 eV, and their lifetimes, which would smooth peaks and dips, are left out.", "A reflectance is a flat surface's at normal incidence, and the colour is that of its mirror reflection in daylight. They and ε are means over polarisations. The film is free-standing and has that mean ε, and the sunlight is AM1.5G. The sphere is far smaller than the wavelength, and a value for a range is a mean over photon energy.", "The lowest plasmon is taken as the first energy at which ε₁ rises through zero with an ε₂ under 2, or under 5 if that zero is sharp. The strongest peak of energy loss can lie far higher."], "values": {"unscreened_plasma_energy_of_free_electrons_eV": 2.18, "least_unscreened_plasma_energy_over_polarisations_eV": 2.09, "polarisation_of_plasmon_and_onset": "none, as they are those of the mean ε", "lowest_plasmon_eV": 7.7, "interband_onset_eV": null, "reflectance_percent": {"450 nm": 46, "550 nm": 48, "633 nm": 49, "650 nm": 48}, "permittivity_at_633_nm": {"ε1": -0.39, "ε2": 14}, "interband_ε2": {"0.5 eV": 42, "0.75 eV": 21, "1 eV": 21, "1.25 eV": 21, "1.5 eV": 14, "2 eV": 14, "3 eV": 7.9, "5 eV": 3.1}, "plasmonic_quality_−ε1/ε2_at_633_nm": 0.03, "colour_CIELAB": {"L*": 75, "a*": 0, "b*": 2, "C*": 2}, "sunlight_absorbed_by_an_opaque_piece_percent": 49, "daylight_through_a_10_nm_film_percent": 35, "width_of_hyperbolic_range_eV": 0.0, "absorption_of_a_small_sphere_in_water_um2_per_um3": {"400 to 700 nm": 25, "700 to 1350 nm": 8.0}, "mean_interband_ε2_from_800_to_2500_nm": 22}, "structure": {"cell": {"a": 7.899, "b": 9.842, "c": 6.918}, "sites": [["Sr", "8d", 0.1646, 0.0697, 0.1722], ["Ca", "4c", 0.0558, 0.25, 0.6647], ["Ir", "4c", 0.3727, 0.25, 0.4798]], "relaxed_in": "r²SCAN", "starting_structure": "a calculated one from the Alexandria database"}, "ground_state": {"method": "r²SCAN", "program": "dft", "energy_above_hull_meV_per_atom": 37, "magnetic_order": "none"}, "notes_on_the_results": {"notes": ["The free electrons' plasma energy is 2.18 eV (2.1 along a, 2.1 along b and 2.3 along c). The mean ε₁ first rises through zero at 0.81 eV, but with an ε₂ of 22 that is too damped to count as a plasmon. The lowest zero that is sharp, or has little loss, is the plasmon at 7.70 eV. By axis, the lowest plasmons are: none under 8 eV (a zero at 0.87 eV is too damped) along a, 7.16 eV (a zero at 0.63 eV is too damped) along b and 7.57 eV (a zero at 1.64 eV is too damped) along c.", "The mean ε₂ of the transitions between bands is already over 1 at 0.3 eV, the lowest energy that is looked at, so no onset is given. A clear window, in which it stays under 1 just above the plasmon, is looked for only where the plasmon lies under 5 eV.", "At 633 nm, by axis, ε is 1.1 + 13i along a, −2.6 + 14i along b and 0.41 + 16i along c. Depending on the polarisation, it reflects 44% along a, 52% along b and 50% along c, a contrast of 7 points by the unrounded values.", "The absorption of a small sphere of it in water has no strong, clear peak between 0.5 and 5 eV, but rises to 96 μm² per μm³ by 5 eV. The sphere's plasmon needs ε₁ near −3.5 and a small ε₂.", "From 0.63 eV to 1.63 eV, ε₁ is negative for one polarisation and positive for another, and that is the widest of several such stretches. But to count as hyperbolic it has to be larger in size than ε₂ in both, and no such range is 0.05 eV wide. Within that stretch it comes nearest at 0.76 eV, where ε is −4.0 + 20i along a, 6.6 + 21i along b and −7.7 + 26i along c."]}, "run_times": {"this_property": ["r²SCAN single point with independent-particle optics (16 atoms, 120 k-points, 60-point k-mesh for the optics, 319 bands, k·p interpolation between the k-points): 84 s on 16 vCPUs (AMD EPYC)."]}}